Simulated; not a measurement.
{"formula": "Ti2P", "space_group": "P-62m", "property": "optical response and colour of a metal", "method": {"name": "r²SCAN", "program": "dft", "known_error": "In our tests on 21 metals, its reflectance near 633 nm missed the measured one by 4 percentage points in the median, but by 19 to 28 in copper, TiN and AuAl₂, and in an earlier test by 38 in VN."}, "notes": ["The spectrum is that of independent particles, without local fields or spin–orbit coupling. The free electrons' damping isn't calculated, but taken as 0.1 eV. The transitions between bands are smeared by 0.1 eV, and their lifetimes, which would smooth peaks and dips, are left out.", "A reflectance is a flat surface's at normal incidence, and the colour is that of its mirror reflection in daylight. They and ε are means over polarisations. The film is free-standing and has that mean ε, and the sunlight is AM1.5G. The sphere is far smaller than the wavelength, and a value for a range is a mean over photon energy. The dip is the lowest clear local minimum from 390 to 750 nm, and its place is only rough.", "The lowest plasmon is taken as the first energy at which ε₁ rises through zero with an ε₂ under 2, or under 5 if that zero is sharp. The strongest peak of energy loss can lie far higher. Over 8 eV ε₁ often grazes zero, so the plasmon can be many eV wide, and another zero could have counted. Its energy hasn't been tested against measurement.", "The remaining notes are on the crystal's structure and ground state.", "A real form can lie above another if it is made at high pressure or temperature. DFT can also misrank two forms, as r²SCAN puts rutile above anatase, and hcp Co above bcc."], "caution": "The crystal's structure or ground state is in some doubt; see the notes after the results.", "structure": {"cell": {"a": 6.6, "c": 3.505}, "sites": [["Ti", "3f", 0.4079, 0, 0], ["Ti", "3g", 0.7462, 0, 0.5], ["P", "1a", 0, 0, 0], ["P", "2d", "1/3", "2/3", 0.5]], "relaxed_in": "r²SCAN", "starting_structure": "a calculated one from the Materials Project"}, "values": {"unscreened_plasma_energy_of_free_electrons_eV": 2.24, "least_unscreened_plasma_energy_over_polarisations_eV": 2.01, "polarisation_of_plasmon_and_onset": "across c", "lowest_plasmon_eV": 19.62, "interband_onset_eV": null, "reflectance_percent": {"450 nm": 43, "550 nm": 59, "633 nm": 63, "650 nm": 64}, "permittivity_at_633_nm": {"ε1": -8.1, "ε2": 23}, "dip_in_reflectance": {"wavelength_nm": 440, "reflectance_percent": 43}, "interband_ε2": {"0.5 eV": 47, "0.75 eV": 41, "1 eV": 35, "1.25 eV": 47, "1.5 eV": 47, "2 eV": 22, "3 eV": 14, "5 eV": 9.3}, "plasmonic_quality_−ε1/ε2_at_633_nm": 0.36, "colour_CIELAB": {"L*": 81, "a*": 1, "b*": 15, "C*": 15}, "sunlight_absorbed_by_an_opaque_piece_percent": 41, "daylight_through_a_10_nm_film_percent": 27, "width_of_hyperbolic_range_eV": 0.0, "absorption_of_a_small_sphere_in_water_um2_per_um3": {"400 to 700 nm": 17, "700 to 1350 nm": 3.1}, "mean_interband_ε2_from_800_to_2500_nm": 42}, "ground_state": {"method": "r²SCAN", "program": "dft", "energy_above_hull_meV_per_atom": 13, "magnetic_order": "none"}, "notes_on_the_results": {"notes": ["The free electrons' plasma energy is 2.24 eV (2.3 across c and 2.0 along c). The plasmon is given for light polarised across c, where the crystal conducts best. That polarisation's ε₁ first rises through zero at 0.41 eV, but with an ε₂ of 60 that is too damped to count as a plasmon. The lowest zero that is sharp, or has little loss, is the plasmon at 19.62 eV.", "Up to 8 eV, the mean ε₂ of the transitions between bands has local peaks of 53 at 1.4 eV, 14 at 3.0 eV and 11 at 5.7 eV. For light polarised across c, the ε₂ of the transitions between bands is already over 1 at 0.3 eV, the lowest energy that is looked at, so no onset is given. A clear window, in which it stays under 1 just above the plasmon, is looked for only where the plasmon lies under 5 eV.", "At 633 nm, depending on the polarisation, it reflects 65% across c and 61% along c, a contrast of 4 points.", "Between 0.5 and 5 eV, a small sphere of it in water absorbs with its most prominent peak at 4.32 eV, where its cross-section for each volume is 49 μm² per μm³ and ε is −0.54 + 7.5i for the polarisation that absorbs most. The sphere's plasmon needs ε₁ near −3.5 and a small ε₂.", "From 3.08 eV to 3.51 eV, ε₁ is negative for one polarisation and positive for another, and that is the widest of several such stretches. But to count as hyperbolic it has to be larger in size than ε₂ in both, and no such range is 0.05 eV wide. Within that stretch it comes nearest at 3.15 eV, where ε is −0.74 + 13i across c and 0.70 + 13i along c.", "The remaining notes are on the crystal's structure and ground state.", "The crystal lies 13 meV per atom above another structure of this formula, one from OQMD in space group Pnma."]}, "run_times": {"this_property": ["r²SCAN single point with independent-particle optics (9 atoms, 588 k-points, 71 empty bands): 9.8 min on 4 vCPUs (Intel Xeon)."]}}